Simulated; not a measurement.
{"formula": "Y3Co4", "space_group": "Immm", "property": "magnetic moments under pressure", "method": {"name": "r²SCAN, from cells of slightly less and more volume with the shape and atoms relaxed, at 0 K", "program": "dft", "known_error": "In our tests of r²SCAN on three strongly magnetic metals, the net moment's fall with pressure was within 12% of the measured one in two of them, but three times too small in YFe₂, and in 29 crystals whose d ln m/d ln V was 1 or more, another meta-GGA found no magnetic order in half, and typically differed by a factor of two in the rest."}, "notes": ["The remaining notes are on the crystal's structure and ground state.", "r²SCAN puts the magnetic metals Cr, Fe and Co too low in energy beside many of their compounds, so one that has been made can seem unstable, most of all where that element is among its competing phases.", "r²SCAN can give a metal moments that are too large, or that the real one lacks, and can choose the wrong order."], "caution": "The crystal's structure or ground state is in some doubt; see the notes after the results.", "structure": {"cell": {"a": 3.91, "b": 4.113, "c": 16.833}, "sites": [["Y", "2a", 0, 0, 0], ["Y", "4j", 0.5, 0, 0.1864], ["Co", "4i", 0, 0, 0.4327], ["Co", "4j", 0.5, 0, 0.3679]], "relaxed_in": "r²SCAN", "starting_structure": "a calculated one from the Alexandria database"}, "values": {"log_moment_slope_with_log_volume": 1.08, "hydrostatic_bulk_modulus_GPa": 84.5}, "ground_state": {"method": "r²SCAN", "program": "dft", "energy_above_hull_meV_per_atom": 22, "magnetic_order": "antiferromagnetic"}, "notes_on_the_results": {"notes": ["With 2% less and more volume (steps of 0.02 in ln V), and the shape and atoms relaxed, in the same magnetic order, the pressure changes by +1.76 and −1.62 GPa, which is a bulk modulus of 84.5 GPa. Each 1% of volume changes a by 0.26%, b by 0.36% and c by 0.37%.", "The integral of the spin density's size, which is 1.19 μB per atom, changes by −2.20% when squeezed and by +2.10% when stretched, so d ln m/d ln V is 1.08.", "The remaining notes are on the crystal's structure and ground state.", "In its magnetic order, a distortion strains the crystal by up to 0.2% and shifts atoms by up to 0.03 Å, which is averaged out in the structure that is given."]}, "run_times": {"this_property": ["r²SCAN relaxation in a fixed cell, 7 runs (14 atoms, 405 k-points, spin-polarised): from 44 s (2 steps) to 2.0 min (4 steps) on 16 vCPUs (AMD EPYC), summing to 9.6 min."]}}